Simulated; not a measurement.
{"material": "amorphous Sb₁₁Se₈₉", "family": "infrared chalcogenide glasses", "design": {"base": "Se", "second": "Sb", "second_percent": 11, "third": null, "third_percent": 0, "fourth": null, "fourth_percent": 0}, "nominal_atomic_percent": {"Sb": 11.0, "Se": 89.0}, "method": "One cell of this glass. A learned potential (a NEP) made a melt of about 100 atoms at 1400 K. The DFT code then cooled it on r²SCAN+rVV10's own forces, from 1200 to 300 K at 14 K/ps under 0.3 GPa, at Γ, with large-core PAW datasets, a cutoff of 300 eV, a smearing of 0.15 eV, steps of 10 fs and a loose convergence of the electrons. It then relaxed the atoms and the volume at 0 K, with its usual datasets. One cell's values scatter about the glass's. The load was chosen to bring six trial glasses near their measured densities when a learned potential cooled them. So fast a quench leaves more disorder than a real glass has, and the composition may really crystallise or unmix. The DFT code calculated the cells in r²SCAN+rVV10 at Γ, without spin. A cell counts as relaxed if no force is over 0.15 eV/Å. A learned potential proposes how the ions follow a strain or a field, and directions in which it slides are pinned. That can leave one cell's modulus a fifth too high. The moduli are Voigt's averages, an upper bound. Neighbours are counted within 0.4 Å of the sum of their covalent radii but not across four-membered rings, and their means are over the atoms. The mean bond length averages each kind of bond's median. The formation energy is from the elements' crystals, in the same build and at the same cutoff but on their own k-meshes, with no correction. The electrons' responses are plain r²SCAN's. ε∞ and the Born charges are by perturbation theory, on a shifted 2×2×2 mesh. The spectrum is the DFT code's, of independent electrons on a 2×2×2 mesh, with the empty bands raised by HSE06's shift. Tauc's line is fitted where α is 100,000 to 400,000 per cm. The index is at 1550 nm, from that spectrum alone. The index leaves out the defects' absorption, below the Tauc gap or under 0.25 eV in r²SCAN. From that cut up to the foot of the range of Tauc's fit, or to 0.2 eV above the cut if that is higher, ε₂ is capped by a curve of Tauc's form, (1 − cut/E)², which is scaled to meet the spectrum there, so that ε₂ falls to zero with no step. That shape is a choice. The cut, and the share of ε₂ that the cap keeps, are the whole glass's. A nearly gapless cell's index can be a fifth from the others'.", "check_against_measurements": "None of these values has been checked against measurements.", "atoms_in_the_cell": {"Sb": 12, "Se": 91}, "density_g_per_cm3": 4.521, "youngs_modulus_gpa": null, "mean_coordination": 2.117, "mean_bond_length_angstrom": 2.443, "formation_energy_ev_per_atom": 0.011, "static_dielectric_constant": 9.195, "refractive_index": 2.701, "tauc_gap_ev": 1.546, "bulk_modulus_gpa": null, "shear_modulus_gpa": null, "electronic_dielectric_constant": 7.499, "hse06_gap_between_levels_at_gamma_ev": 1.71, "failures": [], "structure_relaxed_by_dft": {"cubic_cell_side_angstrom": 14.699, "positions_angstrom": {"Sb": [[3.992, 3.723, 2.683], [9.01, 9.45, 1.747], [6.363, 12.474, 12.887], [5.337, 1.273, 7.703], [1.53, 14.328, 5.505], [2.586, 10.646, 8.997], [13.552, 10.418, 10.559], [1.607, 8.903, 2.514], [2.43, 11.413, 12.9], [2.82, 3.459, 10.334], [12.444, 12.935, 5.528], [5.43, 12.494, 4.853]], "Se": [[10.426, 3.56, 8.165], [3.732, 13.087, 14.474], [14.167, 4.389, 13.188], [13.777, 11.922, 3.537], [9.327, 3.608, 2.41], [5.231, 7.609, 9.346], [1.193, 9.156, 10.626], [14.463, 7.034, 7.078], [10.503, 1.176, 5.31], [0.429, 12.981, 12.371], [11.177, 11.037, 1.421], [6.981, 2.445, 4.712], [6.609, 9.554, 7.099], [0.824, 8.832, 5.996], [8.175, 12.031, 14.638], [7.076, 8.355, 13.276], [7.507, 0.509, 3.263], [8.444, 0.437, 13.537], [12.12, 8.29, 11.092], [0.63, 12.35, 8.604], [1.937, 0.38, 3.04], [2.69, 12.221, 1.724], [6.772, 4.967, 7.089], [5.079, 9.936, 5.32], [7.308, 12.911, 6.632], [5.748, 7.792, 2.136], [14.349, 9.16, 14.266], [12.834, 8.302, 2.734], [2.297, 7.558, 4.579], [1.592, 3.631, 13.777], [12.081, 1.245, 13.712], [0.372, 3.234, 6.7], [12.54, 7.91, 0.35], [9.56, 1.512, 8.775], [7.292, 11.3, 2.058], [7.567, 2.128, 12.147], [11.365, 8.579, 7.45], [5.706, 9.982, 12.201], [6.578, 14.534, 9.508], [5.102, 2.14, 0.906], [10.104, 10.53, 7.126], [3.899, 6.591, 11.03], [4.912, 6.389, 7.332], [10.092, 12.651, 4.416], [12.902, 1.46, 11.557], [2.052, 1.898, 12.268], [14.514, 2.695, 8.915], [9.689, 6.936, 7.724], [1.119, 11.871, 4.726], [14.574, 5.677, 11.233], [10.532, 13.148, 2.174], [13.899, 12.879, 14.394], [13.741, 10.727, 7.958], [13.218, 4.531, 9.698], [8.937, 6.531, 3.673], [8.304, 4.143, 0.375], [8.964, 10.358, 10.579], [6.365, 11.515, 8.322], [5.685, 1.004, 11.37], [11.211, 2.283, 2.03], [13.906, 0.425, 0.304], [6.509, 3.39, 8.786], [10.601, 9.72, 12.173], [5.55, 7.118, 14.55], [3.862, 10.187, 2.138], [12.178, 6.373, 3.838], [1.905, 6.725, 1.109], [10.21, 11.747, 9.141], [4.656, 2.369, 4.785], [3.109, 1.188, 9.038], [2.372, 4.456, 6.909], [4.834, 4.562, 11.719], [1.578, 6.253, 8.289], [1.603, 2.711, 3.101], [12.18, 14.106, 10.55], [8.832, 6.812, 9.917], [12.762, 0.693, 4.653], [13.744, 4.657, 3.442], [9.392, 6.108, 14.401], [8.807, 13.334, 12.049], [10.316, 3.431, 5.731], [3.669, 13.297, 6.626], [1.465, 7.727, 13.72], [9.56, 4.845, 10.971], [12.908, 3.795, 1.426], [11.514, 0.165, 8.445], [3.613, 12.305, 10.767], [6.573, 6.093, 3.51], [10.938, 5.383, 12.793], [5.47, 0.213, 2.213], [9.085, 8.799, 4.268]]}}, "notes_on_the_results": {"why_null": "Values of youngs_modulus_gpa, bulk_modulus_gpa and shear_modulus_gpa that aren't known to be sound are left out."}, "run_times": ["melt and quench on a learned NEP in LAMMPS, and an anneal on PET-MAD-S 1.6, of which only 4 hot melts are used here, 6 runs (97 to 104 atoms): 907 to 1,005 s each on 4 vCPUs (AMD EPYC).", "r²SCAN+rVV10 dynamics in the DFT code, for one of a quench's four stages, 16 runs (97 to 104 atoms): 2,729 to 6,317 s each on 16 vCPUs (Intel Xeon).", "r²SCAN+rVV10 relaxation, 4 runs (97 to 104 atoms): 154 to 440 s each on 8 vCPUs (AMD EPYC, Intel Xeon).", "r²SCAN+rVV10 elastic constants in the DFT code, with the ions' moves proposed by the learned potential PET-MAD-S 1.6, 4 runs (97 to 104 atoms): 200 to 501 s each on 16 vCPUs (AMD EPYC, Intel Xeon).", "r²SCAN optical spectrum and HSE06 levels in the DFT code, 4 runs (97 to 104 atoms): 243 to 378 s each on 16 vCPUs (Intel Xeon).", "r²SCAN response to a field in the DFT code, 4 runs (97 to 104 atoms): 387 to 1,143 s each on 16 vCPUs (AMD EPYC, Intel Xeon).", "r²SCAN+rVV10 force constants in the DFT code, along moves proposed by the learned potential PET-MAD-S 1.6, 4 runs (97 to 104 atoms): 132 to 204 s each on 16 vCPUs (AMD EPYC, Intel Xeon)."]}